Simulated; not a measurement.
{"formula": "HfTa3Ni2", "space_group": "Fmm2", "property": "optical response and colour of a metal", "method": {"name": "r²SCAN", "program": "dft", "known_error": "In our tests on 21 metals, its reflectance near 633 nm missed the measured one by 4 percentage points in the median, but by 19 to 28 in copper, TiN and AuAl₂, and in an earlier test by 38 in VN."}, "notes": ["The spectrum is that of independent particles, without local fields or spin–orbit coupling. The free electrons' damping isn't calculated, but taken as 0.1 eV. The transitions between bands are smeared by 0.1 eV, and their lifetimes, which would smooth peaks and dips, are left out.", "A reflectance is a flat surface's at normal incidence, and the colour is that of its mirror reflection in daylight. They and ε are means over polarisations. The film is free-standing and has that mean ε, and the sunlight is AM1.5G. The sphere is far smaller than the wavelength, and a value for a range is a mean over photon energy.", "The lowest plasmon is taken as the first energy at which ε₁ rises through zero with an ε₂ under 2, or under 5 if that zero is sharp. The strongest peak of energy loss can lie far higher. Over 8 eV ε₁ often grazes zero, so the plasmon can be many eV wide, and another zero could have counted. Its energy hasn't been tested against measurement."], "values": {"unscreened_plasma_energy_of_free_electrons_eV": 3.6, "least_unscreened_plasma_energy_over_polarisations_eV": 3.3, "polarisation_of_plasmon_and_onset": "along a", "lowest_plasmon_eV": 19.74, "interband_onset_eV": null, "reflectance_percent": {"450 nm": 53, "550 nm": 60, "633 nm": 61, "650 nm": 61}, "permittivity_at_633_nm": {"ε1": -5.1, "ε2": 26}, "interband_ε2": {"0.5 eV": 77, "0.75 eV": 65, "1 eV": 50, "1.25 eV": 44, "1.5 eV": 35, "2 eV": 25, "3 eV": 16, "5 eV": 11}, "plasmonic_quality_−ε1/ε2_at_633_nm": 0.2, "colour_CIELAB": {"L*": 81, "a*": 0, "b*": 7, "C*": 7}, "sunlight_absorbed_by_an_opaque_piece_percent": 37, "daylight_through_a_10_nm_film_percent": 20, "width_of_hyperbolic_range_eV": 0.0, "absorption_of_a_small_sphere_in_water_um2_per_um3": {"400 to 700 nm": 14, "700 to 1350 nm": 3.8}, "mean_interband_ε2_from_800_to_2500_nm": 53}, "structure": {"cell": {"a": 4.904, "b": 8.81, "c": 8.834}, "sites": [["Hf", "4a", 0, 0, 0], ["Ta", "4a", 0, 0, 0.3183], ["Ta", "8c", 0, 0.1596, 0.6594], ["Ni", "8b", 0.25, 0.25, 0.4079]], "relaxed_in": "r²SCAN", "starting_structure": "a calculated one from the Open Quantum Materials Database"}, "ground_state": {"method": "r²SCAN", "program": "dft", "energy_above_hull_meV_per_atom": 45, "magnetic_order": "none"}, "notes_on_the_results": {"notes": ["The free electrons' plasma energy is 3.60 eV (3.8 along a, 3.7 along b and 3.3 along c). The plasmon is given for light polarised along a, where the crystal conducts best. That polarisation's ε₁ first rises through zero at 4.00 eV, but with an ε₂ of 11 that is too damped to count as a plasmon. The lowest zero that is sharp, or has little loss, is the plasmon at 19.74 eV.", "For light polarised along a, the ε₂ of the transitions between bands is already over 1 at 0.3 eV, the lowest energy that is looked at, so no onset is given. A clear window, in which it stays under 1 just above the plasmon, is looked for only where the plasmon lies under 5 eV.", "At 633 nm, depending on the polarisation, it reflects 66% along a, 60% along b and 58% along c, a contrast of 8 points.", "The absorption of a small sphere of it in water has no strong, clear peak between 0.5 and 5 eV, but rises to 47 μm² per μm³ by 5 eV. The sphere's plasmon needs ε₁ near −3.5 and a small ε₂.", "From 4.48 eV to 5.15 eV, ε₁ is negative for one polarisation and positive for another, and that is the widest of several such stretches. But to count as hyperbolic it has to be larger in size than ε₂ in both, and no such range is 0.05 eV wide. Within that stretch it comes nearest at 4.96 eV, where ε is −1.7 + 12i along a, 0.95 + 9.9i along b and −0.26 + 9.9i along c."]}, "run_times": {"this_property": ["r²SCAN single point with independent-particle optics (6 atoms, 640 k-points, 320-point k-mesh for the optics, 112 bands, k·p interpolation between the k-points): 3.8 min on 4 vCPUs (Intel Xeon)."]}}